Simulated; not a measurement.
{"step": "Ni(tmeda)Cl2* + SiCl3* → Ni(tmeda)Cl* + SiCl4*", "abbreviations": {"tmeda": "tetramethylethylenediamine, C6H16N2"}, "face": "δ-Ni₂Si(100)", "about": "Part of a network of reactions for the thermal atomic layer deposition of Ni2Si on itself. The slab was cut from the crystal at rev-vdW-DF2's lattice (a = 5.016, b = 3.715, c = 7.040 Å), and is 6.9 Å thick, with its lowest 44% of atoms held and Ni outermost. In rev-vdW-DF2 it had the lowest surface energy, by only 1 to 3%, of 57 endings of 9 low-index faces that aren't polar, each in its smallest cell, at chemical potentials midway between those of the film's equilibria with its two neighbouring solids. In rev-vdW-DF2's tests of this slab with Cl, CO and an adatom, a finer k-mesh than the energies' moved an energy of adsorption by up to 0.007 eV (0.5%), a wider cell (where the site was the same) by 0.009 eV (0.7%), and more held layers by 0.07 eV (5.0%), where the percentages are of those energies' mean size. The film is taken to be this form of the crystal, though it may grow in another, or be amorphous.", "method": "Plane-wave PAW DFT in our DFT code. rev-vdW-DF2 made the structures and vibrations, from starts that learned potentials proposed, and r²SCAN+rVV10, optB88-vdW and RPBE are single points on those structures. optB88-vdW is close kin to rev-vdW-DF2, so their agreement shows little, and RPBE has no dispersion, so it binds large fragments too weakly. A star marks what is adsorbed. Each fragment is alone in its cell on a clean face, where a film that grows is crowded and rough. Energies are electronic, with no zero-point energy unless they say so. The slab is Ni72Si36, with its lowest 48 atoms held, in a cell of 1.57 nm² by 25 Å, with a dipole correction. Its k-mesh is 2×2 shifted for structures and 2×2 shifted for energies, which are extrapolated from a Gaussian smearing of 0.2 eV. Each energy had a search for lower electronic states. rev-vdW-DF2's also tested for a magnet, and the other methods have spin only where it found one. Wavenumbers are with the slab held still, so by the reduced mass the stretch of a bond to one of its atoms is too low, by up to about half where that atom is much the lighter. Reactants and products are each at their lowest found, and apart, from runs that aren't among those timed here. For a metal complex that any cycle doses, a whole silane, H2, O2, O3 and N2O, that is only among the forms in which it lands from the gas. Atoms count as bonded within 1.22 times the sum of their covalent radii plus 0.1 Å, and hollows of different stacking aren't told apart.", "search": "The learned potential PET-MAD began 36 scans and 80 guesses with the bonds half made, and refined the lowest. Another learned potential climbed from 32 copies of the lowest tops. DFT tried 1 of the lowest paths, and a lower one may exist. Moves between sites and conformers are taken to be faster than the step. One calculator jumped between all these structures, which is the likely cause of any warning on its trajectory's energy.", "known_errors": ["Against 15 barriers of small molecules on Ru, Rh, Ir and NiAl, derived from measurements (three are those of functionals that match molecular beams, one of them RPBE), the mean absolute error was 0.41 eV (46% of the mean size) in rev-vdW-DF2, 0.50 (55%) in r²SCAN+rVV10, 0.35 (39%) in optB88-vdW and 0.16 (18%) in RPBE. On average rev-vdW-DF2 put the 7 from the gas 0.56 eV (77%) too low, the 5 splittings on the surface 0.29 eV (31%) too low and the 3 recombinations 0.28 eV (22%) too high. In rev-vdW-DF2, 29 differences between them of over 0.2 eV (0.87 on average) were 58% off, and 86% had the right sign. So rev-vdW-DF2 missed our pass mark (0.2 eV and 25%, with differences under 50% off and 85% right in sign). RPBE met it. Trends between faces are barely tested. No measured case had a halogen, a precursor or a large ligand, or was on Mo or a silicide.", "In all 26 whole reactions that were checked against tabulated enthalpies (of metal halides, carbonyls and RuO₄), all four methods put the way from the gaseous precursor to the film too far uphill, by a mean 1.6 to 1.9 eV a molecule (47% to 57% of the mean size). Their spread doesn't show this error, and how it's shared among the steps is unknown.", "A random 162 steps were searched again on PET-MAD alone, about three times as hard and from another seed. In rev-vdW-DF2 its top was over 0.1 eV lower (about 14% of a typical barrier) in 24, and that much higher in 11. Only 10 of the lower ones were converged saddles that lead to the products, and those were at most 0.5 eV lower.", "As a test of the program alone, VASP made r²SCAN+rVV10 single points on the same structures for 1099 steps of smaller fragments without spin. Its barriers differed from our DFT code's by a mean 0.004 eV (0.6% of their mean size), and by at most 0.03."], "outcome": "On the lowest proposed path DFT couldn't converge this step's saddle, so the barrier is only an estimate, which may be too high or too low. The top is no stationary point: DFT relaxed it with its reacting coordinates held where PET-MAD's path was highest, and with springs on any other bond within the adsorbate that was about to part. ", "reaction_energy_eV": {"rev-vdW-DF2": -0.23, "r²SCAN+rVV10": -0.26, "optB88-vdW": -0.08, "RPBE": 0.09, "range": "0.35 eV, 212% of their mean size (0.18 eV without RPBE)", "signs": "differ, but only by RPBE's"}, "in_rev-vdW-DF2": {"apart": {"Ni(tmeda)Cl2*": "Cl to 1 Ni (×2)", "SiCl3*": "Si to 2 Ni; Cl to 1 Ni", "Ni(tmeda)Cl*": "Ni to 2 Ni and 2 Si; N to 1 Ni; Cl to 2 Ni", "SiCl4*": "Cl to 1 Ni (×2)"}, "at_the_top": {"bonds_to_the_slab_Å": {"Ni1–Ni(s)": [2.61], "Cl26–Ni(s)": [2.23, 2.38], "Cl27–Ni(s)": [2.21], "Si29–Ni(s)": [2.24], "Si29–Si(s)": [2.49], "Cl30–Ni(s)": [2.39]}, "own_bonds_Å": {"Ni1–N6": 2.04, "C2–N6": 1.48, "N6–C7": 1.49, "N6–C11": 1.49, "C11–C14": 1.51, "Ni1–N17": 2.12, "C14–N17": 1.48, "N17–C18": 1.48, "N17–C22": 1.48, "Ni1–Cl27": 2.22, "Cl28–Si29": 2.07, "Si29–Cl30": 2.21, "Si29–Cl31": 2.07}, "bader_charge_e": -0.44, "bader_charges_e": {"Ni1": 0.63, "C2": 0.28, "N6": -0.93, "C7": 0.29, "C11": 0.3, "C14": 0.31, "N17": -0.93, "C18": 0.3, "C22": 0.28, "Cl26": -0.52, "Cl27": -0.52, "Cl28": -0.74, "Si29": 1.85, "Cl30": -0.65, "Cl31": -0.74}, "work_function_eV": {"clean": 4.96, "with_it": 3.9}, "d_band_centre_of_the_bonded_atoms_when_clean_eV": -1.42, "moment_of_the_cell_μB": 0.69, "largest_move_of_a_slab_atom_Å": 0.48}}, "notes": ["Ni(tmeda)Cl2* is taken as it lands from the gas, with no full bond from its Ni to the slab. A form with one may be much lower, and may be the one in which it lands on another face.", "SiCl4* is taken as it lands from the gas, with no full bond from its Si to the slab. A form with one may be much lower, and may be the one in which it lands on another face.", "Whatever has over nine atoms other than H is in a wider cell than the rest. Each energy is taken against its own cell's clean slab.", "Past the top further bonds part, to give Ni(tmeda)* + SiCl3* + 2 Cl*, so the path doesn't end at the equation's products, and any backward rate follows only from detailed balance."], "run_times": ["a search for a fragment's poses with the learned potential PET-MAD (135 atoms): 1,835 s on 16 vCPUs (AMD EPYC).", "a search for a step's saddles with the learned potential PET-MAD (139 atoms): 6,739 s on 16 vCPUs (Intel Xeon).", "rev-vdW-DF2 search for a saddle and its ends in our DFT code, with the learned potential PET-MAD choosing the steps (139 atoms): 10,669 s on 16 vCPUs (AMD EPYC).", "rev-vdW-DF2 relaxation of a slab in our DFT code (108 atoms): 70 s on 16 vCPUs (AMD EPYC).", "rev-vdW-DF2 single point on a slab in our DFT code, with a search for lower electronic states, 3 runs (108 to 139 atoms): 65 to 739 s each on 16 vCPUs (AMD EPYC).", "r²SCAN+rVV10 single point on a slab in our DFT code, with a search for lower electronic states, 2 runs (108 to 139 atoms): 272 to 1,832 s each on 16 vCPUs (AMD EPYC, Intel Xeon).", "optB88-vdW single point on a slab in our DFT code, with a search for lower electronic states, 2 runs (108 to 139 atoms): 76 to 432 s each on 16 vCPUs (AMD EPYC).", "RPBE single point on a slab in our DFT code, with a search for lower electronic states, 2 runs (108 to 139 atoms): 70 to 1,660 s each on 16 vCPUs (AMD EPYC, Intel Xeon).", "searches for saddles and their ends with a learned potential, and not DFT (139 atoms): 31 s on one shared H100.", "rev-vdW-DF2 force constants of an adsorbate by finite differences in our DFT code, 6 runs (139 atoms): 1,463 to 2,420 s each on 16 vCPUs (AMD EPYC, Intel Xeon)."]}